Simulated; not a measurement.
{"formula": "C12H15ClO3S", "space_group": "C2", "property": "orbital make-up of the electronic states", "method": {"name": "r²SCAN+rVV10, with Löwdin's projections of the states", "program": "our DFT code", "known_error": "In our tests on 61 crystals, our DFT code and VASP agreed within 0.05 eV on a centre and 1 point on a share nine times in ten, but another choice of orbitals often changes a share by 10 to 60% of itself, and typically moves a centre by 0.1 eV, or by 0.3 for an early metal's d and 0.7 for a metal's p."}, "notes": ["Our DFT code projects the states on free atoms' orbitals, made orthogonal by Löwdin's method, and our own script averages over energy, so counts and shares are approximate.", "A shell's centre is the mean energy of the middle 80% of its filled states, over all its element's atoms, and its marks are the means around their 10% and 90% points. Its count includes its share of the bonds, so a formally empty shell has one too.", "Energies are from the valence-band top, and states are counted down to −12 eV. A shell may have gaps between its marks, so its centre is a mean and needn't be a level. Weight in a distant band can pull a mark far out, and the centre too.", "The shares of the highest filled and the lowest empty state are means over any states that are degenerate with them. Those within 0.3 eV can differ, since a flatter band nearby can outweigh that state.", "The rest of the states lies in shells that aren't named, such as most elements' outer s, or in no orbital, as between the atoms.", "The remaining notes are on the crystal's structure and ground state.", "In a crystal of molecules, the gap in r²SCAN+rVV10 was typically 35 to 45% narrower than by G₀W₀ in our tests."], "caution": "Some of these results are doubtful; see the notes after them.", "values": {"filled_shells": {"C 2p": {"electrons_per_atom": 2.8, "centre_eV": -4.9, "lower_mark_eV": -9.1, "upper_mark_eV": -1.3}, "H 1s": {"electrons_per_atom": 0.7, "centre_eV": -5.45, "lower_mark_eV": -10.2, "upper_mark_eV": -2.0}, "O 2p": {"electrons_per_atom": 4.6, "centre_eV": -3.44, "lower_mark_eV": -8.3, "upper_mark_eV": -0.7}, "S 3p": {"electrons_per_atom": 2.8, "centre_eV": -4.84, "lower_mark_eV": -8.4, "upper_mark_eV": -0.7}, "Cl 3p": {"electrons_per_atom": 5.1, "centre_eV": -3.01, "lower_mark_eV": -6.4, "upper_mark_eV": -1.8}}, "shares_within_0.3_eV_of_the_valence_band_top_percent": {"C 2p": 40, "O 2p": 32, "S 3p": 15, "H 1s": 3, "Cl 3p": 2, "the rest": 8}, "shares_within_0.3_eV_of_the_conduction_band_bottom_percent": {"C 2p": 67, "S 3p": 8, "Cl 3p": 5, "H 1s": 3, "O 2p": 2, "the rest": 16}, "shares_of_the_highest_filled_state_percent": {"C 2p": 35, "O 2p": 34, "S 3p": 18, "Cl 3p": 2, "H 1s": 2, "the rest": 9}, "shares_of_the_lowest_empty_state_percent": {"C 2p": 63, "S 3p": 9, "Cl 3p": 6, "H 1s": 3, "O 2p": 2, "the rest": 18}}, "structure": {"cell": {"a": 14.906, "b": 9.482, "c": 8.71, "beta": 93.88}, "sites": [["C", "4c", -0.0053, 0, 0.2331], ["C", "4c", 0.0125, 0.2523, 0.7454], ["C", "4c", 0.0479, 0.127, 0.8086], ["C", "4c", 0.0641, 0.2514, 0.354], ["C", "4c", 0.0708, 0.9968, 0.3348], ["C", "4c", 0.1054, 0.1238, 0.3926], ["C", "4c", 0.1288, 0.1311, 0.92], ["C", "4c", 0.1299, 0.6896, 0.1123], ["C", "4c", 0.1406, 0.5321, 0.0725], ["C", "4c", 0.148, 0.6645, 0.8574], ["C", "4c", 0.213, 0.5959, 0.6125], ["C", "4c", 0.2123, 0.705, 0.7379], ["H", "4c", 0.033, 0.9027, 0.8153], ["H", "4c", 0.047, 0.3511, 0.773], ["H", "4c", 0.0602, 0.7148, 0.1345], ["H", "4c", 0.0765, 0.4753, 0.0723], ["H", "4c", 0.0776, 0.6592, 0.8084], ["H", "4c", 0.0914, 0.3476, 0.4049], ["H", "4c", 0.1025, 0.8974, 0.3686], ["H", "4c", 0.1091, 0.1682, 1.0319], ["H", "4c", 0.1589, 0.0272, 0.9381], ["H", "4c", 0.1743, 0.7244, 0.2094], ["H", "4c", 0.1788, 0.2053, 0.8821], ["H", "4c", 0.1902, 0.4779, 0.1491], ["H", "4c", 0.1944, 0.8085, 0.6897], ["H", "4c", 0.2225, 0.4882, 0.6542], ["H", "4c", 0.2209, 0.2113, 0.2029], ["O", "4c", 0.1553, 0.7627, 0.9786], ["O", "4c", 0.1729, 0.5328, 0.9221], ["O", "4c", 0.2148, 0.2756, 0.5796], ["S", "4c", 0.2015, 0.1264, 0.5278], ["Cl", "4c", 0.1073, 0.5994, 0.4997]], "relaxed_in": "r²SCAN+rVV10", "starting_structure": "a measured one from the Crystallography Open Database"}, "ground_state": {"method": "r²SCAN+rVV10", "program": "our DFT code", "energy_above_hull_meV_per_atom": 225, "magnetic_order": "none"}, "notes_on_the_results": {"notes": ["What a shell has below the lowest energy that is counted, as in the 2s bands of N, O and F, is left out, so its count can be short. That limit may run through a band here, so the marks and centres of H 1s may depend on it.", "The remaining notes are on the crystal's structure and ground state.", "Its volume ends 5% smaller than in the measured structure from which it began. The calculation leaves out thermal and zero-point expansion."]}, "run_times": {"this_property": ["Our DFT code, r²SCAN+rVV10 single point with density of states (64 atoms, 48 k-points, 7×7×7 k-mesh for the density of states): 3.8 min on 16 vCPUs (Intel Xeon)."]}}